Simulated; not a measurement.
{"material": "amorphous SiO₂/largely crystalline HfO₂ with an oxide layer of Tl, at 10.9×10¹⁴ cations/cm²", "family": "thinner and thicker dipole layers between amorphous silica and largely crystalline hafnia", "design": {"dopant": "Tl", "codopant": null, "share": 50, "cations": 12}, "added_cations_1e14_per_cm2": {"Tl": 10.88}, "method": "Learned potentials made this structure. NEP89 quenched the two films, and PET-MAD relaxed them, and then, with every mass set to 25 u, melted the middle of the stack at 5000 K, held it at 3200 K for 4.5 ps, cooled it to 1400 K in 9 ps and then to 100 K, and relaxed it. r²SCAN at 500 eV (PAW, Γ point, dipole correction) then relaxed it for up to 12 steps, towards 0.12 eV/Å. Atoms tagged 0 stayed where the potentials put them, and those tagged 2 moved as one body. The undoped stacks' and crystalline oxides' values were calculated beforehand in the DFT code, with the same PAW files. A threshold shift is the vacuum step of a blank, which is the same stack with a layer of HfO₂, less this stack's. The blank's layer has as many cations as this one. What HSE06 adds to the blank is taken from a blank with eight. No cell was tested for whether bonds still join the silica to the hafnia.", "check_against_measurements": "At this dose the method failed its check. With La, Al and Y, mean shifts from the blank were 0.37 V off, where predicting no shift gives 0.29, though the three came out in the measured order. From the stack with no layer, which wasn't the check's zero, they were 0.20 V off. The measured values were interpolated or scaled from other doses, and the other elements and quantities are unchecked at this one. No measured shift was compared for Tl.", "limits": "There is no silicon channel, gate metal or fixed charge, and the layer was put at the interface by hand. The potentials have no explicit long-range electrostatics. PET-MAD's energies favour large dipoles more than r²SCAN's do, so it probably exaggerates differences between layers. The slab's free faces can set its gap. The melt's height is fixed by an assumed volume for each oxide, which the added thickness mostly repeats.", "note": "This is one small glass. Its step scatters from glass to glass by 0.6 to 1.2 V, depending on the layer, so only the mean of many is a prediction. A state's shares are as the DFT code divides it among the atoms, and another division would give other shares.", "zero_of_the_shifts": "The blank only adds HfO₂ to HfO₂, which should shift nothing, yet its vacuum step lies 0.41 ± 0.05 V from that of the stack with no layer, for an unknown cause. So the zero of these shifts is unsure by about that much, and those from the blank were mostly more negative than the measured ones.", "threshold_shift_of_all_cells_V": {"mean": -1.462, "standard_error": 0.076, "cells": 119, "mean_from_the_stack_with_no_layer": -1.042}, "r2SCAN": {"vacuum_step_hafnia_less_silica_eV": -1.365, "slab_gap_eV": 2.821, "highest_filled_state_shares": {"O": 0.54, "Si": 0.03, "Hf": 0.01, "Tl": 0.43}, "lowest_empty_state_shares": {"O": 0.28, "Si": 0.01, "Hf": 0.08, "Tl": 0.63}, "threshold_shift_V": -1.426, "largest_force_left_eV_per_angstrom": 0.062, "dopants": {"Tl": {"effective_coordination_number": 2.83, "oxygen_bond_angstrom": 2.536, "share_of_its_oxygens_on_Si": 0.58, "share_of_its_oxygens_on_Hf": 0.42}}, "Si_O_Si_bridges": 44, "oxygens_on_one_Si": 8, "O_O_bonds": 0}, "structure_from_the_learned_potentials": {"cell_angstrom": [10.5, 10.5, 31.0], "elements": "O O O O O O Si O O O O Si O Si O O O O O O Si Si O O O Si O O Si Si O O Si O O O Si Si O O O Si O Si O Si O O O O O Si Si Si O O Si Si O Si O Si O Si O O O Si O O O Si O Hf Hf O O Hf O Hf Hf O O Hf O O Hf O O O O O Hf Hf Hf O O O O O O Hf O Hf O O O Hf O Hf O Hf Hf Hf O O Hf O O O O O O Hf O O O O O O O O Hf O O O Hf Hf O O Hf Hf O O Tl Tl O Tl Tl Tl Tl O Tl O O Tl O Tl Tl O Tl Tl", "tags": "011100101001001010101011100101000010110010110100011001110010010011011101122211221122222221111111222122221222111221111121211112221121122121222111111111111111111111", "positions_angstrom": [[5.513, 0.102, 5.794], [10.169, 0.706, 10.275], [10.223, 6.073, 12.549], [6.245, 7.143, 10.646], [1.048, 9.253, 6.558], [4.401, 6.578, 8.682], [4.299, 3.578, 9.922], [0.268, 1.223, 5.753], [8.138, 2.09, 11.403], [9.171, 1.807, 7.739], [7.974, 6.078, 5.625], [4.688, 2.084, 12.499], [6.774, 4.021, 6.603], [9.333, 6.546, 8.367], [7.914, 10.004, 12.216], [2.059, 8.61, 8.871], [0.319, 0.55, 12.918], [5.366, 3.629, 8.685], [9.601, 6.524, 9.962], [2.837, 3.448, 9.245], [5.087, 7.692, 9.66], [8.251, 4.642, 6.404], [4.313, 4.874, 10.901], [5.156, 6.313, 12.92], [7.308, 5.111, 12.142], [6.03, 10.327, 8.808], [4.247, 4.987, 6.64], [6.443, 0.287, 10.27], [10.263, 1.562, 8.892], [2.313, 8.648, 10.446], [8.074, 7.434, 7.812], [4.642, 2.486, 6.386], [9.298, 1.867, 6.119], [9.106, 3.44, 5.682], [3.525, 1.335, 13.267], [2.879, 0.58, 6.293], [7.221, 0.823, 11.618], [0.3, 6.265, 11.102], [4.71, 0.629, 8.268], [7.489, 8.835, 5.698], [1.497, 2.286, 11.283], [4.408, 0.924, 6.678], [1.969, 10.097, 11.084], [10.062, 0.178, 14.375], [7.22, 0.104, 7.755], [4.189, 5.049, 12.538], [5.75, 8.758, 8.571], [9.016, 5.047, 7.793], [2.831, 7.26, 6.737], [8.968, 1.342, 14.659], [6.639, 9.509, 14.569], [1.318, 0.357, 6.674], [1.547, 7.996, 7.464], [1.456, 3.474, 10.122], [1.378, 7.522, 11.123], [1.172, 4.959, 10.63], [7.268, 7.373, 6.378], [4.265, 6.544, 7.06], [6.056, 1.24, 12.72], [5.257, 3.793, 7.072], [1.049, 0.831, 8.21], [6.612, 6.546, 12.139], [5.643, 7.14, 6.418], [7.098, 10.354, 6.143], [4.569, 2.31, 10.881], [3.921, 8.363, 10.613], [0.276, 7.023, 7.746], [0.865, 0.746, 11.419], [2.745, 5.166, 13.159], [0.168, 3.092, 9.235], [8.124, 0.929, 5.481], [7.799, 9.078, 13.552], [8.598, 3.305, 18.048], [0.357, 1.885, 25.088], [0.358, 7.14, 25.086], [5.61, 3.038, 25.51], [0.279, 4.215, 19.916], [5.588, 3.769, 19.84], [9.112, 8.29, 25.511], [9.109, 9.725, 23.983], [0.346, 0.394, 21.255], [9.101, 9.949, 21.911], [2.103, 8.288, 25.513], [7.357, 7.141, 25.092], [7.357, 0.636, 23.502], [3.857, 0.636, 23.5], [2.108, 4.474, 23.99], [5.608, 8.289, 25.519], [9.108, 5.847, 25.46], [5.56, 4.684, 21.784], [0.626, 9.89, 19.544], [2.132, 9.896, 21.819], [5.424, 8.734, 19.992], [3.939, 5.956, 18.064], [7.492, 0.498, 21.208], [7.374, 4.966, 19.822], [7.361, 3.362, 23.695], [3.858, 5.887, 23.505], [0.361, 5.879, 23.507], [7.104, 9.79, 19.718], [0.359, 3.353, 23.698], [3.857, 7.138, 25.091], [5.605, 0.598, 25.457], [2.107, 9.723, 23.981], [9.325, 1.538, 20.528], [0.358, 8.603, 23.688], [2.11, 5.846, 25.461], [5.609, 4.478, 23.986], [5.924, 7.306, 21.362], [3.609, 0.766, 21.247], [9.19, 7.052, 21.248], [5.607, 9.726, 23.987], [9.112, 4.476, 23.989], [7.541, 6.123, 21.466], [3.571, 7.825, 20.787], [2.338, 4.742, 17.826], [2.096, 3.297, 19.39], [5.514, 10.287, 21.744], [2.106, 3.035, 25.518], [5.339, 7.387, 18.539], [3.858, 3.361, 23.7], [1.497, 2.064, 18.113], [4.065, 2.424, 20.041], [3.976, 6.084, 21.535], [2.18, 5.033, 21.887], [9.107, 0.595, 25.455], [3.859, 8.609, 23.702], [0.357, 0.629, 23.503], [9.038, 4.533, 21.859], [5.373, 4.48, 17.921], [7.357, 5.888, 23.507], [1.102, 6.985, 20.063], [0.272, 5.755, 21.343], [9.108, 3.037, 25.515], [5.606, 5.847, 25.459], [1.797, 1.853, 21.014], [7.358, 1.892, 25.084], [2.15, 8.591, 19.577], [7.357, 8.61, 23.7], [2.106, 0.593, 25.454], [3.857, 1.888, 25.086], [8.83, 3.382, 19.93], [6.924, 2.358, 20.456], [3.8, 10.055, 19.636], [9.65, 3.31, 12.892], [2.231, 3.077, 14.372], [4.873, 3.626, 13.128], [7.034, 4.266, 14.335], [9.465, 10.137, 17.658], [1.233, 6.939, 14.105], [7.746, 4.004, 10.015], [3.847, 5.058, 19.839], [0.494, 6.302, 17.586], [0.612, 0.078, 15.587], [2.658, 7.64, 17.9], [2.718, 0.517, 16.678], [9.301, 9.206, 14.216], [6.74, 1.101, 15.621], [7.502, 5.669, 17.375], [7.477, 7.576, 13.021], [10.257, 3.028, 16.416], [4.243, 9.383, 13.77]]}, "structure_after_r2SCAN": {"cell_angstrom": [10.5, 10.5, 31.0], "elements": "O O O O O O Si O O O O Si O Si O O O O O O Si Si O O O Si O O Si Si O O Si O O O Si Si O O O Si O Si O Si O O O O O Si Si Si O O Si Si O Si O Si O Si O O O Si O O O Si O Hf Hf O O Hf O Hf Hf O O Hf O O Hf O O O O O Hf Hf Hf O O O O O O Hf O Hf O O O Hf O Hf O Hf Hf Hf O O Hf O O O O O O Hf O O O O O O O O Hf O O O Hf Hf O O Hf Hf O O Tl Tl O Tl Tl Tl Tl O Tl O O Tl O Tl Tl O Tl Tl", "tags": "011100101001001010101011100101000010110010110100011001110010010011011101122211221122222221111111222122221222111221111121211112221121122121222111111111111111111111", "positions_angstrom": [[5.513, 0.102, 5.794], [10.15, 0.712, 10.276], [10.207, 6.076, 12.553], [6.236, 7.158, 10.641], [1.048, 9.253, 6.558], [4.401, 6.578, 8.682], [4.294, 3.576, 9.921], [0.268, 1.223, 5.753], [8.116, 2.074, 11.484], [9.171, 1.807, 7.739], [7.974, 6.078, 5.625], [4.655, 2.086, 12.504], [6.774, 4.021, 6.603], [9.333, 6.546, 8.367], [7.863, 9.968, 12.201], [2.059, 8.61, 8.871], [0.302, 0.532, 12.902], [5.366, 3.629, 8.685], [9.604, 6.515, 9.964], [2.837, 3.448, 9.245], [5.079, 7.699, 9.654], [8.251, 4.642, 6.404], [4.298, 4.871, 10.906], [5.166, 6.292, 12.922], [7.305, 5.111, 12.066], [6.03, 10.327, 8.808], [4.247, 4.987, 6.64], [6.437, 0.305, 10.263], [10.263, 1.562, 8.892], [2.308, 8.639, 10.445], [8.074, 7.434, 7.812], [4.642, 2.486, 6.386], [9.298, 1.867, 6.119], [9.106, 3.44, 5.682], [3.474, 1.39, 13.296], [2.879, 0.58, 6.293], [7.185, 0.806, 11.636], [0.298, 6.263, 11.107], [4.71, 0.629, 8.268], [7.489, 8.835, 5.698], [1.496, 2.272, 11.268], [4.408, 0.924, 6.678], [1.96, 10.089, 11.076], [10.035, 0.163, 14.357], [7.22, 0.104, 7.755], [4.191, 5.035, 12.543], [5.75, 8.758, 8.571], [9.016, 5.047, 7.793], [2.831, 7.26, 6.737], [8.939, 1.334, 14.604], [6.595, 9.479, 14.55], [1.318, 0.357, 6.674], [1.547, 7.996, 7.464], [1.454, 3.471, 10.12], [1.38, 7.512, 11.129], [1.169, 4.95, 10.644], [7.268, 7.373, 6.378], [4.265, 6.544, 7.06], [5.994, 1.197, 12.719], [5.257, 3.793, 7.072], [1.049, 0.831, 8.21], [6.609, 6.54, 12.116], [5.643, 7.14, 6.418], [7.098, 10.354, 6.143], [4.55, 2.309, 10.887], [3.917, 8.366, 10.614], [0.276, 7.023, 7.746], [0.859, 0.737, 11.409], [2.762, 5.138, 13.206], [0.176, 3.092, 9.223], [8.124, 0.929, 5.481], [7.767, 9.055, 13.544], [8.162, 3.271, 17.999], [-0.313, 1.82, 25.109], [-0.312, 7.075, 25.107], [4.94, 2.973, 25.531], [-0.377, 4.128, 19.975], [4.92, 3.684, 19.847], [8.442, 8.225, 25.532], [8.439, 9.66, 24.003], [-0.327, 0.337, 21.29], [8.431, 9.893, 21.934], [1.433, 8.223, 25.533], [6.687, 7.076, 25.112], [6.687, 0.571, 23.523], [3.187, 0.571, 23.52], [1.438, 4.409, 24.01], [4.938, 8.224, 25.54], [8.438, 5.782, 25.481], [4.905, 4.595, 21.801], [-0.002, 9.83, 19.599], [1.465, 9.826, 21.847], [4.768, 8.643, 20.014], [3.259, 5.872, 18.054], [6.827, 0.423, 21.2], [6.713, 4.86, 19.795], [6.691, 3.297, 23.716], [3.188, 5.822, 23.525], [-0.309, 5.814, 23.528], [6.436, 9.701, 19.746], [-0.311, 3.288, 23.718], [3.187, 7.073, 25.112], [4.935, 0.533, 25.477], [1.437, 9.658, 24.002], [8.668, 1.46, 20.513], [-0.312, 8.538, 23.709], [1.441, 5.78, 25.482], [4.939, 4.413, 24.006], [5.269, 7.2, 21.367], [2.947, 0.683, 21.276], [8.51, 6.937, 21.241], [4.937, 9.661, 24.008], [8.442, 4.411, 24.009], [6.876, 6.0, 21.469], [2.928, 7.778, 20.876], [1.626, 4.699, 17.906], [1.446, 3.25, 19.475], [4.851, 10.211, 21.774], [1.436, 2.97, 25.538], [4.655, 7.288, 18.576], [3.188, 3.296, 23.721], [0.874, 2.004, 18.17], [3.394, 2.354, 20.093], [3.326, 6.01, 21.552], [1.526, 4.928, 21.907], [8.437, 0.53, 25.476], [3.189, 8.544, 23.723], [-0.313, 0.564, 23.524], [8.357, 4.434, 21.878], [4.676, 4.363, 17.93], [6.687, 5.823, 23.528], [0.459, 6.914, 20.145], [-0.393, 5.66, 21.375], [8.438, 2.972, 25.536], [4.936, 5.782, 25.48], [1.132, 1.786, 21.061], [6.688, 1.827, 25.105], [1.502, 8.518, 19.659], [6.687, 8.545, 23.721], [1.436, 0.528, 25.474], [3.187, 1.823, 25.106], [8.182, 3.305, 19.898], [6.271, 2.266, 20.387], [3.143, 9.983, 19.658], [9.725, 3.223, 12.91], [2.337, 3.117, 14.556], [4.892, 3.621, 13.123], [7.117, 4.253, 14.234], [9.279, 10.659, 17.633], [1.108, 6.827, 14.195], [7.75, 3.927, 10.0], [3.19, 5.0, 19.852], [-0.185, 6.406, 17.64], [0.573, 0.052, 15.569], [1.998, 7.58, 17.977], [2.488, 0.603, 16.817], [9.271, 9.196, 14.191], [6.682, 1.099, 15.588], [6.818, 5.51, 17.327], [7.479, 7.546, 13.018], [9.983, 3.258, 16.429], [4.197, 9.405, 13.752]]}, "run_times": ["melt and quench of 2 cells with the learned potential PET-MAD, 64 runs (162 atoms): 2,665 to 5,609 s each on 4 vCPUs (AMD EPYC, Intel Xeon).", "r²SCAN relaxation, 119 runs (162 atoms): 107 to 829 s each on 16 vCPUs (AMD EPYC, Intel Xeon).", "HSE06 single point, 4 runs (162 atoms): 426 to 900 s each on 16 vCPUs (AMD EPYC, Intel Xeon)."]}